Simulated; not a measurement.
{"material": "amorphous SiO₂/largely crystalline HfO₂ with an oxide layer of 50% Ca and 50% La", "family": "dipole layers between amorphous silica and largely crystalline hafnia", "design": {"dopant": "Ca", "codopant": "La", "share": 50}, "added_cations_1e14_per_cm2": {"Ca": 3.63, "La": 3.63}, "method": "Learned potentials made this structure. NEP89 quenched the two films, and PET-MAD relaxed them, and then, with every mass set to 25 u, melted the middle of the stack at 5000 K, held it at 3200 K for 4.5 ps, cooled it to 1400 K in 9 ps and then to 100 K, and relaxed it. r²SCAN at 500 eV (PAW, Γ point, dipole correction) then relaxed it for up to 12 steps, towards 0.12 eV/Å. Atoms tagged 0 stayed where the potentials put them, and those tagged 2 moved as one body. The undoped stacks' and crystalline oxides' values were calculated beforehand in the DFT code, with the same PAW files. A threshold shift is the vacuum step of a blank, which is the same stack with a layer of HfO₂, less this stack's.", "check_against_measurements": "This method missed its check: for six elements, differences between mean shifts were 0.32 V off, where 0.25 was allowed and predicting no change gives 0.44. That supports a large change's direction, and not its size. The other quantities are unchecked. No measured shift was compared for Ca.", "limits": "There is no silicon channel, gate metal or fixed charge, and the layer was put at the interface by hand. The potentials have no explicit long-range electrostatics. PET-MAD's energies favour large dipoles more than r²SCAN's do, so it probably exaggerates differences between layers. The slab's free faces can set its gap. The melt's height is fixed by an assumed volume for each oxide, which the added thickness mostly repeats.", "note": "This is one small glass. Its step scatters from glass to glass by 0.6 to 1.2 V, depending on the layer, so only the mean of many is a prediction. A state's shares are as the DFT code divides it among the atoms, and another division would give other shares.", "zero_of_the_shifts": "The blank only adds HfO₂ to HfO₂, which should shift nothing, yet its vacuum step lies 0.26 ± 0.05 V from that of the stack with no layer, for an unknown cause. So the zero of these shifts is unsure by about that much, and those from the blank were mostly more negative than the measured ones.", "threshold_shift_of_all_cells_V": {"mean": -0.722, "standard_error": 0.076, "cells": 127, "mean_from_the_stack_with_no_layer": -0.454}, "r2SCAN": {"vacuum_step_hafnia_less_silica_eV": -2.99, "slab_gap_eV": 2.66, "highest_filled_state_shares": {"O": 0.94, "Si": 0.04, "Hf": 0.0, "La": 0.0, "Ca": 0.02}, "lowest_empty_state_shares": {"O": 0.4, "Si": 0.0, "Hf": 0.6, "La": 0.0, "Ca": 0.0}, "threshold_shift_V": 1.887, "largest_force_left_eV_per_angstrom": 1.472, "dopants": {"Ca": {"effective_coordination_number": 4.52, "oxygen_bond_angstrom": 2.308, "share_of_its_oxygens_on_Si": 0.71, "share_of_its_oxygens_on_Hf": 0.12}, "La": {"effective_coordination_number": 4.18, "oxygen_bond_angstrom": 2.386, "share_of_its_oxygens_on_Si": 0.5, "share_of_its_oxygens_on_Hf": 0.5}}, "Si_O_Si_bridges": 39, "oxygens_on_one_Si": 18, "O_O_bonds": 0}, "structure_from_the_learned_potentials": {"cell_angstrom": [10.5, 10.5, 29.0], "elements": "O Si O Si O O Si Si O Si O Si O O O O Si O O O O Si Si O O O Si O O O O O Si O O O O Si O O O O Si O O Si Si Si O O O Si O O Si O O O O O O Si Si O O O O O Si Si Si Si O O O O O Hf O Hf O Hf O O O O Hf O O O Hf O O O Hf Hf O O O O O Hf O O O Hf O O O O O Hf Hf Hf Hf Hf Hf O O Hf O O O O Hf Hf O Hf O O Hf O Hf O O O O Hf Hf Hf O O O O O O La Ca La O O O Ca O La Ca O O Ca O La O", "tags": "110001111000001110101000011001101010100010010100000011001001111111111100121211121111221212211211111221221222122112122122212212122222111122121211111111111111111111", "positions_angstrom": [[6.524, 8.418, 15.401], [6.555, 3.937, 10.945], [5.775, 4.204, 5.524], [0.482, 7.724, 6.167], [7.397, 4.171, 7.534], [2.642, 3.617, 9.953], [9.03, 9.156, 19.131], [7.192, 0.185, 11.527], [5.351, 3.703, 11.945], [7.151, 4.893, 6.087], [1.87, 5.605, 8.403], [2.647, 4.184, 8.413], [4.549, 8.046, 6.425], [10.038, 4.964, 7.399], [6.832, 2.958, 9.634], [6.346, 5.59, 10.628], [5.856, 6.901, 9.861], [0.224, 9.252, 5.623], [7.291, 7.753, 9.854], [6.677, 8.81, 7.538], [7.739, 0.589, 16.25], [1.114, 0.074, 6.076], [10.056, 5.0, 5.768], [2.691, 8.866, 8.328], [0.391, 0.531, 7.444], [1.966, 8.462, 10.853], [4.247, 0.56, 11.684], [0.072, 7.45, 7.743], [1.223, 1.496, 5.294], [10.154, 5.895, 9.852], [0.579, 0.039, 11.807], [8.544, 4.627, 5.263], [3.239, 8.809, 9.91], [0.797, 4.043, 5.287], [1.448, 8.882, 13.491], [3.434, 2.932, 5.579], [7.136, 10.248, 9.937], [5.918, 7.465, 7.056], [4.088, 4.281, 7.678], [10.306, 6.548, 5.285], [3.114, 1.746, 11.802], [8.363, 1.619, 7.629], [0.286, 5.98, 8.423], [0.608, 2.547, 11.522], [2.669, 10.062, 6.129], [8.107, 4.189, 13.394], [9.507, 0.617, 8.251], [7.537, 9.067, 8.884], [5.611, 6.534, 8.349], [2.092, 7.518, 6.115], [8.942, 9.605, 8.356], [4.738, 3.371, 6.481], [8.626, 1.027, 11.851], [9.932, 1.224, 9.659], [7.131, 2.637, 8.018], [1.788, 3.089, 7.541], [7.359, 5.578, 13.754], [5.706, 2.26, 7.252], [6.842, 6.506, 6.119], [8.013, 4.028, 11.745], [7.171, 9.515, 12.64], [10.155, 1.257, 11.234], [3.764, 1.744, 16.653], [7.405, 2.888, 14.09], [4.02, 10.154, 12.99], [4.519, 7.74, 10.323], [8.914, 0.123, 19.855], [9.933, 8.174, 12.01], [0.836, 8.895, 11.982], [2.19, 3.09, 11.443], [1.808, 2.898, 5.903], [3.081, 8.616, 6.763], [3.748, 5.558, 18.065], [2.012, 9.046, 23.733], [8.85, 3.773, 16.33], [5.512, 9.044, 23.729], [7.757, 8.666, 18.27], [1.896, 4.397, 18.098], [5.6, 0.374, 19.927], [3.763, 2.646, 23.295], [2.074, 2.852, 19.665], [3.708, 1.641, 19.625], [5.805, 1.047, 11.632], [3.491, 0.524, 17.819], [3.765, 4.116, 21.904], [7.264, 4.114, 21.913], [5.481, 4.365, 18.141], [2.021, 6.603, 23.677], [0.235, 3.173, 18.007], [0.262, 4.119, 21.916], [7.262, 2.642, 23.299], [8.967, 7.98, 20.266], [5.568, 5.566, 20.057], [9.012, 6.602, 23.684], [3.8, 6.833, 19.627], [0.342, 1.717, 19.512], [2.18, 8.016, 19.392], [9.698, 4.28, 13.825], [5.296, 1.42, 16.258], [2.016, 3.794, 23.725], [7.266, 1.389, 21.713], [0.309, 6.91, 19.657], [3.771, 6.644, 21.719], [0.255, 1.393, 21.718], [9.008, 5.494, 20.056], [5.515, 5.233, 22.201], [0.26, 9.364, 21.919], [7.265, 6.642, 21.722], [5.375, 2.918, 19.756], [3.761, 9.364, 21.912], [9.01, 3.793, 23.733], [9.006, 4.225, 18.404], [7.124, 2.483, 15.986], [3.764, 7.895, 23.306], [1.799, 9.644, 18.114], [0.262, 7.897, 23.312], [9.012, 5.234, 22.209], [0.49, 0.598, 17.934], [5.514, 1.35, 23.665], [7.263, 7.894, 23.309], [3.761, 1.389, 21.713], [5.735, 4.117, 16.198], [7.265, 9.361, 21.914], [5.514, 6.6, 23.678], [0.068, 3.284, 15.322], [0.261, 2.646, 23.303], [1.95, 5.539, 20.023], [5.513, 10.478, 22.196], [0.264, 6.645, 21.727], [9.01, 9.045, 23.737], [2.011, 10.481, 22.202], [5.51, 3.792, 23.726], [7.148, 6.974, 19.589], [1.587, 4.511, 16.079], [9.658, 7.896, 15.234], [0.173, 5.71, 18.078], [2.011, 1.354, 23.67], [9.011, 10.482, 22.202], [7.069, 1.778, 19.729], [2.015, 5.235, 22.203], [2.306, 8.766, 16.47], [9.009, 1.351, 23.676], [7.287, 5.674, 18.031], [8.993, 2.705, 19.808], [3.729, 2.995, 17.761], [5.373, 7.946, 19.106], [1.543, 7.177, 15.049], [2.029, 0.596, 13.814], [8.932, 9.791, 14.409], [10.437, 8.664, 18.475], [10.487, 1.449, 14.715], [3.755, 6.61, 14.152], [8.801, 6.424, 11.342], [2.766, 1.924, 15.467], [4.353, 4.5, 13.855], [5.207, 8.329, 13.522], [7.197, 2.988, 18.086], [2.063, 0.276, 20.062], [7.87, 6.584, 15.69], [3.881, 10.245, 10.292], [5.952, 9.651, 17.058], [2.412, 4.093, 12.662]]}, "structure_after_r2SCAN": {"cell_angstrom": [10.5, 10.5, 29.0], "elements": "O Si O Si O O Si Si O Si O Si O O O O Si O O O O Si Si O O O Si O O O O O Si O O O O Si O O O O Si O O Si Si Si O O O Si O O Si O O O O O O Si Si O O O O O Si Si Si Si O O O O O Hf O Hf O Hf O O O O Hf O O O Hf O O O Hf Hf O O O O O Hf O O O Hf O O O O O Hf Hf Hf Hf Hf Hf O O Hf O O O O Hf Hf O Hf O O Hf O Hf O O O O Hf Hf Hf O O O O O O La Ca La O O O Ca O La Ca O O Ca O La O", "tags": "110001111000001110101000011001101010100010010100000011001001111111111100121211121111221212211211111221221222122112122122212212122222111122121211111111111111111111", "positions_angstrom": [[6.854, 8.576, 15.155], [6.711, 3.923, 10.952], [5.775, 4.204, 5.524], [0.482, 7.724, 6.167], [7.397, 4.171, 7.534], [2.734, 3.579, 9.929], [9.336, 9.373, 18.745], [7.236, 0.209, 11.452], [5.576, 3.727, 12.05], [7.151, 4.893, 6.087], [1.87, 5.605, 8.403], [2.647, 4.184, 8.413], [4.549, 8.046, 6.425], [10.038, 4.964, 7.399], [6.827, 2.934, 9.633], [6.448, 5.58, 10.624], [5.873, 6.863, 9.862], [0.224, 9.252, 5.623], [7.274, 7.778, 9.865], [6.677, 8.81, 7.538], [7.787, 0.951, 16.849], [1.114, 0.074, 6.076], [10.056, 5.0, 5.768], [2.691, 8.866, 8.328], [0.391, 0.531, 7.444], [1.966, 8.424, 10.758], [4.322, 0.524, 11.656], [0.072, 7.45, 7.743], [1.223, 1.496, 5.294], [10.188, 5.93, 9.865], [0.653, 0.052, 11.791], [8.544, 4.627, 5.263], [3.277, 8.772, 9.877], [0.797, 4.043, 5.287], [1.515, 8.803, 13.344], [3.434, 2.932, 5.579], [7.123, 10.294, 9.876], [5.918, 7.465, 7.056], [4.088, 4.281, 7.678], [10.306, 6.548, 5.285], [3.162, 1.682, 11.788], [8.363, 1.619, 7.629], [0.286, 5.98, 8.423], [0.674, 2.534, 11.414], [2.669, 10.062, 6.129], [8.635, 4.136, 13.166], [9.507, 0.617, 8.251], [7.537, 9.067, 8.884], [5.611, 6.534, 8.349], [2.092, 7.518, 6.115], [8.942, 9.605, 8.356], [4.738, 3.371, 6.481], [8.682, 1.003, 11.834], [9.939, 1.172, 9.664], [7.131, 2.637, 8.018], [1.788, 3.089, 7.541], [8.142, 5.634, 13.494], [5.706, 2.26, 7.252], [6.842, 6.506, 6.119], [8.249, 3.965, 11.564], [7.25, 9.472, 12.487], [10.21, 1.258, 11.213], [4.006, 1.971, 16.303], [7.848, 2.902, 13.93], [4.136, 10.106, 12.965], [4.527, 7.691, 10.336], [9.206, 0.313, 19.506], [9.908, 8.298, 11.932], [0.869, 8.895, 11.861], [2.242, 3.016, 11.375], [1.808, 2.898, 5.903], [3.081, 8.616, 6.763], [4.105, 5.827, 17.706], [2.369, 9.281, 23.337], [9.26, 3.873, 16.06], [5.869, 9.279, 23.333], [8.074, 8.823, 17.915], [2.308, 4.636, 17.746], [5.926, 0.552, 19.557], [4.12, 2.882, 22.899], [2.514, 3.107, 19.336], [4.145, 1.859, 19.249], [5.86, 1.071, 11.632], [3.839, 0.755, 17.453], [4.122, 4.351, 21.508], [7.622, 4.35, 21.517], [5.848, 4.607, 17.886], [2.378, 6.838, 23.281], [0.676, 3.415, 17.675], [0.619, 4.354, 21.52], [7.619, 2.877, 22.903], [9.322, 8.21, 19.894], [5.902, 5.8, 19.689], [9.369, 6.837, 23.288], [4.121, 7.081, 19.254], [0.777, 1.988, 19.173], [2.516, 8.24, 18.958], [10.202, 4.031, 13.58], [5.458, 1.726, 15.694], [2.373, 4.03, 23.329], [7.623, 1.625, 21.317], [0.64, 7.15, 19.263], [4.128, 6.879, 21.323], [0.612, 1.628, 21.322], [9.418, 5.74, 19.676], [5.872, 5.468, 21.805], [0.617, 9.6, 21.523], [7.622, 6.878, 21.326], [5.75, 3.076, 19.351], [4.118, 9.599, 21.516], [9.367, 4.028, 23.337], [9.405, 4.436, 18.035], [7.374, 2.745, 15.802], [4.121, 8.13, 22.91], [2.108, 9.911, 17.77], [0.619, 8.133, 22.916], [9.369, 5.469, 21.813], [0.823, 0.876, 17.598], [5.871, 1.585, 23.269], [7.62, 8.13, 22.913], [4.118, 1.624, 21.317], [6.17, 4.381, 15.918], [7.622, 9.597, 21.518], [5.871, 6.835, 23.282], [0.536, 3.149, 15.132], [0.618, 2.881, 22.907], [2.305, 5.791, 19.662], [5.87, 10.713, 21.8], [0.622, 6.88, 21.331], [9.367, 9.281, 23.341], [2.368, 10.717, 21.806], [5.867, 4.027, 23.33], [7.509, 7.216, 19.214], [2.049, 4.677, 15.759], [9.936, 7.921, 15.162], [0.582, 5.973, 17.661], [2.368, 1.589, 23.274], [9.368, 10.717, 21.806], [7.554, 1.83, 19.162], [2.372, 5.47, 21.807], [2.64, 9.13, 16.084], [9.366, 1.586, 23.28], [7.652, 5.924, 17.708], [9.41, 2.889, 19.413], [4.071, 3.251, 17.356], [5.695, 8.171, 18.724], [1.825, 7.184, 14.948], [2.173, 0.408, 13.801], [9.18, 9.647, 14.116], [10.759, 8.927, 18.095], [10.681, 1.301, 14.63], [3.959, 6.601, 13.993], [8.783, 6.476, 11.312], [2.811, 2.122, 15.28], [4.332, 4.423, 13.88], [5.379, 8.301, 13.367], [7.57, 3.386, 17.862], [2.418, 0.503, 19.685], [8.102, 6.64, 15.425], [3.951, 10.194, 10.284], [6.138, 9.811, 16.816], [2.522, 4.028, 12.573]]}, "run_times": ["melt and quench of 2 cells with the learned potential PET-MAD, 64 runs (162 atoms): 2,109 to 5,651 s each on 4 vCPUs (AMD EPYC, Intel Xeon).", "r²SCAN relaxation, 128 runs (162 atoms): 99 to 1,797 s each on 16 vCPUs (AMD EPYC, Intel Xeon).", "HSE06 single point, 4 runs (162 atoms): 420 to 709 s each on 16 vCPUs (AMD EPYC)."]}